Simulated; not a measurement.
{"material": "P6/mmm YSi₂(10-11) on P6/mmm MgB₂(0001)", "family": "joints between two conductors", "design": {"substrate": "MgB2", "film": "YSi2 P6/mmm", "fit": 1}, "method": "One abrupt interface between two stoichiometric slabs in vacuum, at 0 K, with the film strained to the substrate. Indices are on the axes of each space group's standard setting. Each crystal was relaxed beforehand in r²SCAN+rVV10 in VASP. The learned potential PET-MAD ranked its faces and endings, and with D3 chose the arrangement, and but for magnetic metals and some other magnets set the film's thinning and inner displacements and each slab's far face, which DFT holds as they are. r²SCAN+rVV10 in our DFT code (PAW, 480 eV, dipole correction) relaxed up to 6 Å on each side of the interface, and the same atoms of each slab alone, for up to three pairs of endings. The values are those of the pair with the highest work of separation less the cost of its two cuts, which is the potential's less what the bare slabs gain in DFT.", "check_against_measurements": {"summary": "The works were compared with published values for 30 pairs. The 6 pairs of solid elements, whose values rest on estimated surface energies, were 0.27 J/m² off (root mean square), but the 24 of a metal on a carbide, nitride or boride, mostly measured as liquid drops and then raised by 28% (the median by which the solid metals' calculated surface energies exceed their liquids' measured surface tensions), were 1.3 J/m² too high on average, and their differences hardly beat predicting none (1.15 against 1.26 J/m²). The work functions of 41 faces, nearly all of elements, were 0.31 eV off, and 0.11 eV too low on average. Works between other compounds, and the distance, are unchecked. About a fifth of the library was added after this comparison: most of its magnets, ordered alloys and semimetals, every crystal of over 24 atoms, and those with Pr, Nd or a noble gas.", "properties": {"work of separation": {"bar": "missed, with an error in a change of 1.18 J/m², against a bar of 0.45 and 1.44 for predicting no change", "least_change_taken_as_resolved": "1.45 J/m²"}, "contact potential": {"bar": "missed, with an error in a change of 0.41 eV, against a bar of 0.30 and 0.82 for predicting no change", "least_change_taken_as_resolved": "0.45 eV"}}}, "warnings": ["Nothing tests how far the two crystals would react in time, or whether this interface could be grown. Other faces, endings or oxygen contents can give very different values."], "substrate": {"formula": "MgB2", "space_group": "P6/mmm", "lattice_lengths_A": [3.068, 3.068, 3.491], "face": "(0001)", "cells_in_the_ending": 1, "outer_planes_before_relaxing": "B₂, Mg at 1.7 Å", "on_the_relaxed_bare_face": "each element's outermost atom lies at a depth of 0.0 Å for B and 1.7 Å for Mg", "bare_work_function_eV": 6.03}, "film": {"formula": "YSi2", "space_group": "P6/mmm", "lattice_lengths_A": [4.067, 4.067, 3.975], "face": "(10-11)", "cells_in_the_ending": 1, "outer_planes_before_relaxing": "Si, Y at 0.4 Å, Si at 0.9 Å, Si at 2.6 Å", "on_the_relaxed_bare_face": "each element's outermost atom lies at a depth of 0.0 Å for Si and 0.7 Å for Y", "note": "The lattice lengths are the unstrained crystal's, and the bare levels the strained film's.", "bare_work_function_eV": 4.09}, "fit": "3 cells of YSi₂(10-11) on 8 of MgB₂(0001), with [01-1-1] along [5-4-10], in 65.2 Å² and 141 atoms; the film is strained by +0.6% and +0.0% in the plane and +0.0% along its normal", "values": {"work_of_separation_J_per_m2": 3.14, "shortest_distance_across_A": 1.98, "contact_potential_eV": -1.94}, "standard_errors": {}, "definitions": {"work_of_separation_J_per_m2": "The energy to part the interface into two relaxed slabs, with the film still strained.", "shortest_distance_across_A": "The shortest distance between an atom of the substrate and one of the film.", "contact_potential_eV": "The film's work function less the substrate's, on the bare faces that join."}, "search": ["the learned potential PET-MAD, with D3's dispersion, relaxed 32 placings of 2 pairs of endings, and has a work of separation of 3.44 J/m² for this one", "MgB₂ ends, before relaxing and in one cell of its face, in B₂, Mg at 1.7 Å", "YSi₂ ends, before relaxing and in one cell of its face, in Si, Y at 0.4 Å, Si at 0.9 Å, Si at 2.6 Å"], "other_endings": [], "bonding": "shortest distance across 1.98 Å (Si–B, the film's atom first); contacts within 1.17 times their covalent radii and 0.7 Å of both atoms' shortest: Si–B 15.3 per nm² at 1.98–2.17 Å, Y–B 18.4 per nm² at 2.52–2.86 Å", "structure": {"cell_A": [[-1.534, 7.97, 0.0], [-7.669, -2.657, 0.0], [0.0, 0.0, 38.4]], "symbols": "Mg B B Mg B B Mg B B Mg B B Mg B B Mg B B Mg B B Mg B B Mg B B Mg B B Mg B B Mg B B Mg B B Mg B B Mg B B Mg B B Mg B B Mg B B Mg B B Mg B B Mg B B Mg B B Mg B B Mg B B Mg B B Mg B B Mg B B Mg B B Mg B B Mg B B Mg B B Mg B B Si Y Si Si Y Si Si Y Si Si Y Si Si Y Si Si Y Si Si Y Si Si Y Si Si Y Si Si Y Si Si Y Si Si Y Si Si Y Si Si Y Si Si Y Si", "substrate_atoms": 96, "positions_from_the_learned_potential_A": [[-6.13, 0.0, 6.59], [-6.14, 1.77, 8.24], [-4.6, 0.89, 8.24], [-6.14, 0.0, 9.98], [-6.14, 1.77, 11.67], [-4.6, 0.89, 11.67], [-6.14, -0.0, 13.41], [-6.14, 1.77, 15.12], [-4.6, 0.88, 15.11], [-6.15, -0.02, 16.84], [-6.14, 1.74, 18.57], [-4.58, 0.85, 18.54], [-7.67, 2.66, 6.59], [-7.67, 4.43, 8.24], [-6.13, 3.54, 8.24], [-7.67, 2.66, 9.98], [-7.67, 4.43, 11.67], [-6.14, 3.54, 11.67], [-7.67, 2.66, 13.41], [-7.67, 4.43, 15.14], [-6.14, 3.54, 15.11], [-7.66, 2.67, 16.85], [-7.65, 4.41, 18.75], [-6.14, 3.54, 18.69], [-3.07, 0.0, 6.59], [-3.07, 1.77, 8.24], [-1.53, 0.89, 8.24], [-3.07, 0.0, 9.98], [-3.07, 1.77, 11.67], [-1.53, 0.89, 11.67], [-3.07, -0.0, 13.41], [-3.07, 1.77, 15.09], [-1.53, 0.88, 15.12], [-3.07, -0.01, 16.79], [-3.07, 1.77, 18.45], [-1.57, 0.9, 18.42], [-4.6, 2.66, 6.59], [-4.6, 4.43, 8.24], [-3.07, 3.54, 8.24], [-4.6, 2.66, 9.98], [-4.6, 4.43, 11.67], [-3.07, 3.54, 11.67], [-4.6, 2.66, 13.41], [-4.6, 4.43, 15.11], [-3.07, 3.54, 15.11], [-4.61, 2.66, 16.76], [-4.58, 4.44, 18.57], [-3.03, 3.54, 18.54], [-6.13, 5.31, 6.59], [-4.6, -0.88, 8.24], [-4.6, 6.2, 8.24], [-6.14, 5.32, 9.98], [-4.6, -0.89, 11.67], [-4.6, 6.2, 11.67], [-6.14, 5.31, 13.41], [-4.61, -0.89, 15.12], [-4.6, 6.19, 15.11], [-6.14, 5.3, 16.85], [-4.57, -0.9, 18.53], [-4.61, 6.19, 18.54], [-7.67, -2.66, 6.59], [-7.67, -0.88, 8.24], [-6.13, -1.77, 8.24], [-7.67, -2.65, 9.98], [-7.67, -0.89, 11.67], [-6.14, -1.77, 11.67], [0.0, 0.0, 13.41], [-7.66, -0.89, 15.12], [-6.13, -1.77, 15.13], [-9.17, 5.29, 16.89], [-7.74, -0.89, 18.53], [-6.09, -1.78, 18.65], [-1.53, 2.66, 6.59], [-1.53, 4.43, 8.24], [-7.67, 0.89, 8.24], [-1.53, 2.66, 9.98], [-1.53, 4.43, 11.67], [-7.67, 0.89, 11.67], [-1.53, 2.66, 13.41], [-1.53, 4.43, 15.12], [-7.66, 0.88, 15.11], [-1.52, 2.66, 16.79], [-1.51, 4.4, 18.53], [-7.67, 0.89, 18.54], [-3.07, 5.31, 6.59], [-3.07, 7.09, 8.24], [-1.53, 6.2, 8.24], [-3.07, 5.32, 9.98], [-3.07, 7.08, 11.67], [-1.53, 6.2, 11.67], [-3.07, 5.31, 13.41], [-3.06, 7.08, 15.12], [-1.53, 6.2, 15.13], [-3.06, 5.33, 16.84], [-3.11, 7.14, 18.53], [-1.5, 6.16, 18.65], [-0.72, 0.41, 31.81], [-1.41, 5.53, 31.11], [-4.06, 7.07, 31.01], [-7.28, 4.2, 29.05], [-0.76, 0.43, 28.64], [-1.34, 5.49, 28.21], [-2.72, 6.28, 26.47], [-7.4, 4.26, 26.03], [-0.83, 0.47, 25.59], [-2.24, 1.29, 23.9], [-2.8, 6.31, 23.44], [-7.41, 4.27, 23.03], [-8.81, 5.08, 21.42], [-5.88, 5.54, 20.71], [-2.75, 6.35, 20.35], [-6.34, 1.3, 31.81], [-5.5, -1.55, 31.11], [-8.15, -0.02, 31.01], [-3.7, -0.23, 29.05], [-6.38, 1.32, 28.64], [-5.43, -1.59, 28.21], [-6.81, -0.8, 26.47], [-3.82, -0.16, 26.03], [-6.46, 1.36, 25.59], [-7.84, 2.14, 23.87], [-6.87, -0.75, 23.44], [-3.88, -0.14, 22.94], [-5.19, 0.67, 21.19], [-2.12, 1.21, 20.88], [-6.88, -0.8, 20.35], [-4.29, 4.84, 31.81], [-3.46, 1.99, 31.11], [-6.11, 3.52, 31.01], [-1.66, 3.31, 29.05], [-4.34, 4.86, 28.64], [-3.38, 1.95, 28.21], [-4.76, 2.74, 26.47], [-1.78, 3.38, 26.03], [-4.41, 4.9, 25.59], [-5.78, 5.72, 23.88], [-4.81, 2.77, 23.33], [-1.82, 3.42, 22.94], [-3.18, 4.15, 21.19], [-7.74, 2.32, 20.71], [-4.58, 2.64, 19.74]], "relaxed_positions_A": [[-6.13, 0.0, 6.59], [-6.14, 1.77, 8.24], [-4.6, 0.89, 8.24], [-6.14, 0.0, 9.98], [-6.14, 1.77, 11.67], [-4.6, 0.89, 11.67], [-6.14, 0.0, 13.41], [-6.17, 1.79, 15.19], [-4.57, 0.87, 15.17], [-6.13, -0.01, 16.93], [-6.15, 1.74, 18.73], [-4.57, 0.86, 18.72], [-7.67, 2.66, 6.59], [-7.67, 4.43, 8.24], [-6.13, 3.54, 8.24], [-7.67, 2.66, 9.98], [-7.67, 4.43, 11.67], [-6.14, 3.54, 11.67], [-7.67, 2.66, 13.41], [-7.7, 4.44, 15.21], [-6.11, 3.53, 15.2], [-7.67, 2.66, 16.95], [-7.67, 4.43, 18.92], [-6.15, 3.55, 18.87], [-3.07, 0.0, 6.59], [-3.07, 1.77, 8.24], [-1.53, 0.89, 8.24], [-3.07, 0.0, 9.98], [-3.07, 1.77, 11.67], [-1.53, 0.89, 11.67], [-3.07, 0.0, 13.41], [-3.09, 1.79, 15.15], [-1.51, 0.87, 15.16], [-3.07, -0.01, 16.88], [-3.06, 1.77, 18.56], [-1.55, 0.89, 18.49], [-4.6, 2.66, 6.59], [-4.6, 4.43, 8.24], [-3.07, 3.54, 8.24], [-4.6, 2.66, 9.98], [-4.6, 4.43, 11.67], [-3.07, 3.54, 11.67], [-4.6, 2.66, 13.41], [-4.63, 4.44, 15.19], [-3.04, 3.53, 15.17], [-4.61, 2.66, 16.86], [-4.58, 4.46, 18.73], [-3.03, 3.53, 18.72], [-6.13, 5.31, 6.59], [-4.6, -0.88, 8.24], [-4.6, 6.2, 8.24], [-6.14, 5.32, 9.98], [-4.6, -0.89, 11.67], [-4.6, 6.2, 11.67], [-6.14, 5.31, 13.41], [-4.63, -0.87, 15.18], [-4.57, 6.18, 15.17], [-6.14, 5.31, 16.95], [-4.57, -0.89, 18.64], [-4.6, 6.2, 18.65], [-7.67, -2.66, 6.59], [-7.67, -0.88, 8.24], [-6.13, -1.77, 8.24], [-7.67, -2.65, 9.98], [-7.67, -0.89, 11.67], [-6.14, -1.77, 11.67], [0.0, 0.0, 13.41], [-7.69, -0.87, 15.16], [-6.11, -1.79, 15.19], [-9.18, 5.3, 16.93], [-7.72, -0.91, 18.57], [-6.11, -1.76, 18.75], [-1.53, 2.66, 6.59], [-1.53, 4.43, 8.24], [-7.67, 0.89, 8.24], [-1.53, 2.66, 9.98], [-1.53, 4.43, 11.67], [-7.67, 0.89, 11.67], [-1.53, 2.66, 13.41], [-1.56, 4.45, 15.18], [-7.64, 0.87, 15.17], [-1.52, 2.66, 16.88], [-1.51, 4.4, 18.64], [-7.67, 0.88, 18.65], [-3.07, 5.31, 6.59], [-3.07, 7.09, 8.24], [-1.53, 6.2, 8.24], [-3.07, 5.32, 9.98], [-3.07, 7.08, 11.67], [-1.53, 6.2, 11.67], [-3.07, 5.31, 13.41], [-3.09, 7.09, 15.16], [-1.51, 6.18, 15.19], [-3.06, 5.32, 16.93], [-3.07, 7.14, 18.58], [-1.53, 6.17, 18.75], [-0.78, 0.45, 31.85], [-1.48, 5.57, 31.15], [-4.13, 7.11, 31.05], [-7.34, 4.24, 29.09], [-0.82, 0.47, 28.68], [-1.4, 5.53, 28.24], [-2.78, 6.32, 26.51], [-7.47, 4.3, 26.07], [-0.9, 0.51, 25.63], [-2.22, 1.27, 23.87], [-2.78, 6.33, 23.48], [-7.47, 4.31, 23.04], [-8.77, 5.06, 21.3], [-5.89, 5.61, 20.81], [-2.88, 6.36, 20.39], [-6.4, 1.34, 31.85], [-5.57, -1.51, 31.15], [-8.22, 0.02, 31.05], [-3.76, -0.19, 29.09], [-6.44, 1.36, 28.68], [-5.49, -1.55, 28.24], [-6.87, -0.76, 26.51], [-3.89, -0.12, 26.07], [-6.52, 1.4, 25.63], [-7.83, 2.14, 23.85], [-6.88, -0.77, 23.48], [-3.91, -0.12, 22.98], [-5.15, 0.68, 21.16], [-2.13, 1.22, 20.92], [-6.95, -0.69, 20.39], [-4.36, 4.88, 31.85], [-3.52, 2.03, 31.15], [-6.17, 3.56, 31.05], [-1.72, 3.35, 29.09], [-4.4, 4.9, 28.68], [-3.45, 1.99, 28.24], [-4.83, 2.78, 26.51], [-1.84, 3.42, 26.07], [-4.48, 4.94, 25.63], [-5.77, 5.7, 23.85], [-4.82, 2.78, 23.42], [-1.85, 3.43, 22.99], [-3.17, 4.12, 21.16], [-7.81, 2.29, 20.81], [-4.59, 2.65, 19.82]], "largest_force_eV_per_A": 0.07}, "run_times": ["structure search with the learned potential PET-MAD and D3 (141 atoms): 371 s on 16 vCPUs (AMD EPYC).", "r²SCAN+rVV10 relaxation of a slab in our DFT code, 3 runs (45 to 141 atoms): 66 to 347 s each on 16 vCPUs (Intel Xeon).", "r²SCAN+rVV10 single point of a slab in our DFT code, 3 runs (45 to 141 atoms): 34 to 127 s each on 16 vCPUs (Intel Xeon)."]}